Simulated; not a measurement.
{"formula": "GdIrCu", "space_group": "Imma", "property": "plasma frequency and Fermi velocity", "method": {"name": "r²SCAN", "program": "The DFT code and BoltzTraP2 26.3.1", "known_error": "In our tests on 28 metals, its plasma frequencies missed the measured ones by 13% in the median and were mostly too high, most of all in the magnets Fe and FeSn, at 1.7 and 2.6 times the measured."}, "notes": ["BoltzTraP2 interpolated the bands from 320 irreducible k-points. The sums over the Fermi surface are at 300 K, without spin–orbit coupling. The plasma frequency is Drude's, unscreened. All electrons are taken to have one mean free path λ, which isn't calculated. Correlations that make electrons heavier are left out.", "These are the figures of the magnetic order that is given, and can change much with that order.", "The remaining notes are on the crystal's structure and ground state.", "r²SCAN can choose the wrong magnetic order in a metal."], "caution": "The crystal's structure or ground state is in some doubt; see the notes after the results.", "structure": {"cell": {"a": 4.963, "b": 5.546, "c": 7.491}, "sites": [["Gd", "4e", 0, 0.25, 0.6243], ["Ir", "4a", 0, 0, 0], ["Cu", "4c", 0.25, 0.25, 0.25]], "relaxed_in": "r²SCAN", "starting_structure": "a calculated one, made by putting other elements into a structure from the Materials Project or the Crystallography Open Database and relaxing it with the learned potential PET-OMat"}, "values": {"plasma_frequency_eV": 3.56, "rms_fermi_velocity_1e5_m_per_s": 4.24, "resistivity_times_mean_free_path_1e-16_ohm_m2": 17.4, "lowest_plasma_frequency_eV": 3.39, "highest_plasma_frequency_eV": 3.67, "resistivity_times_mean_free_path_along_best_axis_1e-16_ohm_m2": 16.5, "resistivity_times_mean_free_path_along_worst_axis_1e-16_ohm_m2": 19.7, "spin_polarisation_of_current_percent": 19}, "ground_state": {"method": "r²SCAN", "program": "dft", "energy_above_hull_meV_per_atom": 0, "magnetic_order": "ferromagnetic", "kind_of_order_is_decided_in_this_method": false}, "notes_on_the_results": {"notes": ["The plasma frequency is 3.67 eV along b, 3.63 along a and 3.39 along c, with a root mean square of 3.56.", "The resistivity times λ is 16.5 × 10⁻¹⁶ Ω m² along b, 16.5 along a and 19.7 along c, with a harmonic mean of 17.4.", "The mean plasma frequency is 2.75 eV for the majority spin and 2.27 eV for the minority spin, which add in squares. In these sums the two spins have 0.28 and 0.18 states per eV and atom, with root-mean-square velocities of 4.18 and 4.33 × 10⁵ m/s. With one relaxation time, the current's spin polarisation is 19%, in favour of the majority spin.", "The remaining notes are on the crystal's structure and ground state.", "The magnetic order is undecided, since the lowest states are too close to rank with confidence."]}, "run_times": {"this_property": ["r²SCAN single point with band energies, 3 runs (6 atoms, 1,008 k-points, spin-polarised): from 25 s to 33 s (both of those: bands at 320 k-points) on 16 vCPUs (Intel Xeon), summing to 89 s.", "BoltzTraP2, band interpolation and Boltzmann transport, 2 runs (6 atoms, 12 bands): 9 s (171 irreducible k-points) and 9 s (320 irreducible k-points) on 4 vCPUs (AMD EPYC).", "Together these used 25 vCPU-minutes."]}}